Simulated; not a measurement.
{"formula": "Hf3SiO8", "space_group": "I-42m", "property": "point defect", "of": {"defect": "interstitial Si"}, "method": {"name": "HSE06 supercell at one k-point, with the atoms held where r²SCAN left them after a search in PBEsol, and corrected for its size", "program": "VASP 6.6.1, with our DFT code for the band gap and the permittivities, and pydefect 0.10.1 for the correction", "known_error": "This sort of defect wasn't checked systematically, but donors' levels deeper than 0.1 eV were 0.3 eV from measured ones on average, and anion vacancies' 0.5 eV."}, "notes": ["Charges from +4 to −4 were calculated, in a supercell of 96 atoms whose images lie 9.9 Å apart. There, at one mean-value k-point, away from Γ, VASP relaxed 30 defect structures with PBEsol, and then, with r²SCAN, the best at each charge that the defect held. A relaxation stops, often at its first step in the second functional, once it is predicted to gain under 4 meV more in the first or 8 meV in the second, and that gain is counted. One that runs out of steps may have up to 50 meV left. The size correction (after Kumagai and Oba) uses a static permittivity of 15 to 22 by axis.", "Each charge's spin was chosen in PBEsol, at a k-point that splits degenerate levels, so a higher one may be the true one. Only its likeliest places were calculated, so a lower one may have been missed. Only the nearest neighbours are listed, so longer bonds may be left out.", "The remaining notes are on the crystal's structure and ground state.", "The gap in r²SCAN is typically 20 to 30% too narrow, by our tests."], "caution": "Some of these results are doubtful; see the notes after them.", "structure": {"cell": {"a": 4.934, "c": 10.405}, "sites": [["Hf", "2a", 0, 0, 0], ["Hf", "4d", 0, 0.5, 0.25], ["Si", "2b", 0, 0, 0.5], ["O", "8i", 0.19, 0.19, 0.1614], ["O", "8i", 0.2026, 0.2026, 0.4162]], "relaxed_in": "r²SCAN", "starting_structure": "an ordered model of a disordered alloy, made by putting other elements into a structure from the Materials Project or the Crystallography Open Database and relaxing it with the learned potential PET-OMat"}, "values": {"host_band_gap_eV": 6.32, "stable_charges": [4, 2, 0, -2, -3], "further_charges_may_be_stable": true, "transition_levels": [{"charges": "+4/+2", "above_valence_band_eV": 4.39, "below_conduction_band_eV": 1.93}, {"charges": "+2/0", "above_valence_band_eV": 4.63, "below_conduction_band_eV": 1.69}, {"charges": "0/-2", "above_valence_band_eV": 4.64, "below_conduction_band_eV": 1.68}, {"charges": "-2/-3", "above_valence_band_eV": 6.17, "below_conduction_band_eV": 0.15}]}, "ground_state": {"method": "r²SCAN", "program": "our DFT code", "energy_above_hull_meV_per_atom": 58, "magnetic_order": "none"}, "notes_on_the_results": {"notes": ["VASP then ran HSE06 on nine of the defect's structures and on the perfect cell, with the atoms held. Those are the states that were stable in r²SCAN or might become so, and the hybrid hasn't tested any other charge. The valence-band top is the perfect cell's highest level, moved by r²SCAN's step from its k-point to the true top, and the gap of 6.3 eV is HSE06's by our DFT code. These values leave out spin–orbit coupling, which hardly changes the ground state's gap.", "As the Fermi level rises through the gap, the defect's charge goes from +4 to +2, then 0, then −2, then −3. (+4/+2) lies 4.39 eV above the valence-band top and 1.93 eV below the conduction-band bottom. It takes more than one electron at once (negative U), and there the charge +3 lies 0.84 eV higher. (+2/0) lies 4.63 eV above the valence-band top and 1.69 eV below the conduction-band bottom. It takes more than one electron at once (negative U), and there the charge +1 lies 0.70 eV higher. (0/−2) lies 4.64 eV above the valence-band top and 1.68 eV below the conduction-band bottom. It takes more than one electron at once, but there the charge −1 lies 0.05 eV higher, so near that a negative U isn't shown. (−2/−3) lies 6.17 eV above the valence-band top and 0.15 eV below the conduction-band bottom.", "Counting from the valence-band top, the study from r²SCAN's energies, in the same gap, has (+4/+2) at 4.38 eV; (+2/0) at 4.50 eV; (0/−1) at 4.57 eV; (−1/−2) at 4.60 eV; (−2/−3) at 6.09 eV.", "At a charge of +2, it has 5 O at 1.71 to 1.98 Å, and one O atom has moved 1.0 Å away from it. At a charge of 0, it has 1 O at 1.64 Å, and one O atom has moved 1.2 Å away from it. At a charge of +4, it has 6 O at 1.74 to 1.84 Å. At a charge of −2, it has 1 O at 1.71 Å, and one O atom has moved 1.4 Å away from it. At a charge of −3, with one unpaired electron and 68% of the atoms' spin on two Hf, it has 1 O at 1.71 Å, and one O atom has moved 1.4 Å away from it.", "That near the conduction-band bottom, and at so high a charge, (−2/−3) may not lie in the gap at all, given the error of the correction for the cell's size.", "In the study in r²SCAN, the last electron at a charge of −3 is bound hardly more deeply, if at all, than one that traps itself in the perfect crystal, which gains 0.60 eV with its self-interaction avoided. So it may belong or pass to the host, and that charge may not be stable. HSE06 often makes so wide a gap too narrow, by a few tenths of an eV or, in the widest, by over 2 eV, so levels may lie further from one edge or both than is given, and one just inside the true gap may be missed."]}, "run_times": {"this_property": ["Our DFT code, HSE06 single point with band energies (12 atoms, 75 k-points, bands at 5 k-points): 48 s on 16 vCPUs (AMD EPYC).", "Our DFT code, r²SCAN single point with band energies (12 atoms, 147 k-points, bands at 4 k-points): 10 s on 4 vCPUs (AMD EPYC).", "Our DFT code, r²SCAN DFPT Γ-point phonons, permittivity and Born charges with their ground state (12 atoms, 75 k-points, further k-points of its own for the field's response): 17 s on 16 vCPUs (AMD EPYC).", "pydefect, finite-size charge corrections, 42 runs: 2 to 3 s each on 4 vCPUs, summing to 92 s.", "Its runs, timed or not, include those on the perfect crystal, and the semilocal search for the defect's structures."]}}